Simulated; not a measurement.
{"formula": "V12CoSi3", "space_group": "Pmmm", "property": "Bader charges", "method": {"name": "r²SCAN, with Bader's analysis of the density", "program": "our DFT code", "known_error": "In our tests on over 100 crystals, our DFT code's and VASP's mean charges of an element differed by 0.01 e in the median, and by about 0.3 e at most, in perchlorates, where our DFT code's match a calculation with all the electrons."}, "notes": ["A Bader charge is not an oxidation state: in a salt it's usually smaller, and in an alloy it also counts how the atoms share the space.", "Our own script averages the atoms' charges, and gives any maximum of the density on a bond between two like atoms of a non-metal or metalloid to those atoms.", "Electrons between the atoms, as in an electride, count as an atom's unless the density has a maximum there.", "The remaining notes are on the crystal's structure and ground state.", "r²SCAN puts the magnetic metals Cr, Fe and Co too low in energy beside many of their compounds, so one that has been made can seem unstable, most of all where that element is among its competing phases."], "structure": {"cell": {"a": 4.645, "b": 4.659, "c": 9.347}, "sites": [["V", "2m", 0, 0.2528, 0], ["V", "2n", 0, 0.2436, 0.5], ["V", "2s", 0.5, 0, 0.1168], ["V", "2s", 0.5, 0, 0.3693], ["V", "4x", 0.2505, 0.5, 0.248], ["Co", "1f", 0.5, 0.5, 0], ["Si", "1h", 0.5, 0.5, 0.5], ["Si", "2q", 0, 0, 0.2506]], "relaxed_in": "r²SCAN", "starting_structure": "a guess, made by putting other elements into another crystal's structure, and relaxing or resizing it with learned potentials"}, "values": {"mean_charges_e": {"V": 0.5, "Co": -1.55, "Si": -1.49}, "mean_basin_volumes_Å3": {"V": 11.2, "Co": 16.0, "Si": 17.5}}, "ground_state": {"method": "r²SCAN", "program": "our DFT code", "energy_above_hull_meV_per_atom": 6, "magnetic_order": "none"}, "run_times": {"this_property": ["Our DFT code, r²SCAN single point with Bader charges (16 atoms, 448 k-points): 29 s on 16 vCPUs (AMD EPYC)."]}}